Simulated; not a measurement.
{"material": "amorphous Ta₆₇Hf₃₃ oxide", "nominal_atomic_percent": {"Hf": 9.9, "O": 70.01, "Ta": 20.09}, "how_its_cells_were_made": "The learned potential PET-MAD-S 1.6 cooled 6 melts of about 100 atoms (starting temperature 4500 K) at 98 to 99 K/ps, with its pressure corrected to DFT's, to 45% of their starting temperature, and then to 300 K in a few ps. VASP, in r²SCAN+rVV10 without spin, then relaxed each glass's atoms and volume at 0 K. Springs kept the hot anions from pairing. So fast a quench leaves more disorder than a real glass has, and the composition may really crystallise or unmix.", "cell": "Number 6 of 6. One cell's values scatter about the glass's.", "atoms_in_the_cell": {"Hf": 9, "O": 68, "Ta": 20}, "structure": {"method": "A learned potential's quench, last relaxed in r²SCAN+rVV10 by our DFT code.", "cubic_cell_side_angstrom": 10.785, "positions_angstrom": {"Hf": [[4.77, 9.23, 7.92], [10.04, 6.37, 9.69], [5.47, 7.96, 1.89], [8.83, 1.95, 0.94], [0.04, 4.09, 6.61], [5.15, 0.6, 0.34], [2.92, 7.35, 10.11], [0.07, 2.2, 3.33], [10.74, 5.21, 2.08]], "O": [[9.01, 1.24, 7.33], [2.81, 5.94, 4.88], [10.78, 0.28, 4.09], [2.79, 8.84, 8.7], [4.12, 3.19, 5.0], [1.6, 8.24, 6.39], [6.73, 8.83, 3.82], [4.26, 2.18, 7.42], [9.44, 6.1, 3.41], [10.54, 9.74, 6.85], [8.39, 10.68, 5.17], [8.03, 5.76, 9.46], [6.49, 9.59, 1.04], [0.76, 7.12, 1.98], [5.09, 3.24, 2.44], [2.74, 4.41, 2.4], [4.33, 2.86, 10.74], [1.31, 0.84, 6.52], [6.05, 10.35, 6.71], [5.87, 4.8, 10.02], [7.09, 6.29, 6.79], [0.45, 5.04, 0.02], [1.58, 1.27, 2.06], [8.82, 4.26, 6.81], [10.26, 3.25, 1.66], [0.1, 5.98, 5.82], [4.38, 8.22, 6.14], [5.44, 9.98, 9.66], [2.98, 5.42, 10.69], [9.12, 8.43, 10.61], [8.0, 0.06, 9.7], [4.55, 7.16, 8.79], [6.82, 1.49, 1.35], [9.69, 7.46, 8.03], [4.3, 7.71, 3.46], [9.0, 8.05, 5.28], [6.73, 2.87, 7.53], [0.67, 4.16, 3.78], [1.45, 9.72, 1.21], [6.84, 8.32, 8.39], [2.21, 9.27, 3.95], [7.51, 3.98, 1.58], [8.66, 2.78, 9.87], [1.44, 2.56, 10.61], [2.12, 1.96, 4.19], [3.17, 3.99, 8.68], [5.31, 5.8, 1.52], [7.25, 6.89, 2.22], [3.2, 0.47, 10.58], [6.97, 3.97, 4.54], [3.36, 10.68, 7.25], [10.17, 0.56, 0.72], [0.54, 5.45, 8.34], [8.68, 2.03, 3.06], [0.86, 10.67, 9.21], [0.8, 7.69, 10.21], [5.97, 1.69, 9.47], [4.2, 0.04, 2.18], [1.94, 3.5, 6.11], [6.23, 1.2, 4.14], [3.87, 0.4, 4.83], [10.28, 2.46, 5.36], [9.52, 8.85, 2.5], [9.18, 5.96, 0.83], [3.88, 8.16, 0.73], [5.43, 4.85, 7.6], [6.48, 7.31, 10.64], [0.44, 2.99, 8.24]], "Ta": [[6.77, 2.68, 3.05], [0.05, 8.55, 1.06], [2.66, 4.12, 4.37], [3.11, 1.67, 6.05], [7.28, 5.58, 0.64], [6.3, 6.38, 8.61], [1.44, 4.04, 9.44], [4.95, 3.29, 8.81], [7.83, 1.68, 8.67], [1.38, 0.71, 0.12], [7.07, 4.42, 6.37], [6.62, 10.37, 4.96], [4.14, 4.38, 1.13], [1.61, 9.96, 7.65], [10.12, 0.58, 5.82], [8.5, 7.69, 3.48], [3.13, 7.83, 4.89], [7.33, 9.1, 10.14], [10.45, 7.66, 6.41], [2.72, 0.19, 3.25]]}}, "density": {"method": "The volume that VASP's r²SCAN+rVV10 gave after the learned potential's quench.", "known_error": "It was 4% from the measured density (root mean square) in 45 oxide glasses and dense films.", "g_per_cm3": 8.36}, "thermal_conductivity": {"method": "Calculated by the harmonic theory of Allen and Feldman, in r²SCAN+rVV10 without spin, by our plane-wave PAW DFT code. That relaxed the cell's atoms again at its volume, to 0.003 eV/Å, and found its force constants by perturbation theory, at 500 eV and Γ. They were interpolated to 4×4×4 wavevectors, with the long-ranged forces of the Born charges. A mode's diffusivity sums its couplings to the others by the heat flux, and we gave that sum's delta function a Gaussian's standard deviation of 1.2 meV, which is four spacings of the lower half of the modes. The modes have Bose–Einstein statistics, and the structure is frozen at every temperature. Anharmonicity, the long free paths of sound waves, any electrons' heat and a film's interfaces are left out.", "known_error": "It usually reads low, and it failed its check on films. For about 55 bulk oxide glasses at room temperature, it gave a median 0.8 of the measured value, and 0.65 to 1.1 for eight in ten. About a quarter of those were measured as diffusivities, which we multiplied by our own heat capacities. For 19 oxide and nitride films the median was 0.8 too, but that range was 0.5 to 1.6, and it predicted the changes between one laboratory's films no better than assuming none. In–Zn and In–Ga–Zn oxides read 0.45 to 0.75, and no oxide of Hf or Zr could be checked. Other temperatures are nearly unchecked, and the cold values can be much lower still, as Si₃N₄'s was at 100 K.", "cautions": ["Some of these results are doubtful; see the notes after them."], "at_300_k_w_per_m_k": 0.741, "along_x_y_and_z_at_300_k_w_per_m_k": [0.724, 0.735, 0.764], "by_temperature_w_per_m_k": {"100 K": 0.384, "150 K": 0.514, "200 K": 0.611, "250 K": 0.685, "300 K": 0.741, "400 K": 0.815, "500 K": 0.858, "600 K": 0.885}, "notes_on_the_results": {"cautions": ["In this cell, some interpolated modes away from Γ are imaginary, and are left out."]}}, "dielectric_response": {"method": "Perturbation theory in r²SCAN+rVV10 by our DFT code, on a shifted 2×2×2 mesh, with the ions' part from the harmonic modes at Γ. One soft mode can dominate that part in a cell.", "known_error": "These weren't themselves checked against measurements. In 356 oxide cells both constants were a median 2% above those of a method in VASP, whose static constant erred by about 25% against measured oxides. That one was 1.6 to 1.8 times too high for five of nine films with much La or Zr, and only 0.4 to 0.6 of the four highest measured constants, those of Nb₂O₅, SrTa₂O₆, LaLuO₃ and a bismuth borate.", "electronic_dielectric_constant": 4.46, "static_dielectric_constant": 18.6, "mean_born_charges_e": {"Hf": 5.39, "O": -2.48, "Ta": 6.02}}, "run_times": ["r²SCAN+rVV10 relaxation, perturbation theory with a field and Allen–Feldman sums in our DFT code (97 atoms): 638 s on 16 vCPUs (AMD EPYC)."]}